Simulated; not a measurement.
{"formula": "SrAuZnGe2", "space_group": "I-4m2", "property": "optical response and colour of a metal", "method": {"name": "r²SCAN", "program": "dft", "known_error": "In our tests on 21 metals, its reflectance near 633 nm missed the measured one by 4 percentage points in the median, but by 19 to 28 in copper, TiN and AuAl₂, and in an earlier test by 38 in VN."}, "notes": ["The spectrum is that of independent particles, without local fields or spin–orbit coupling. The free electrons' damping isn't calculated, but taken as 0.1 eV. The transitions between bands are smeared by 0.1 eV, and their lifetimes, which would smooth peaks and dips, are left out.", "A reflectance is a flat surface's at normal incidence, and the colour is that of its mirror reflection in daylight. They and ε are means over polarisations. The film is free-standing and has that mean ε, and the sunlight is AM1.5G. The sphere is far smaller than the wavelength, and a value for a range is a mean over photon energy. The dip is the lowest clear local minimum from 390 to 750 nm, and its place is only rough.", "r²SCAN puts the filled d bands of Au too high, so any transitions from them begin too low, in a true metal by some tenths of an eV.", "The lowest plasmon is taken as the first energy at which ε₁ rises through zero with an ε₂ under 2, or under 5 if that zero is sharp. The strongest peak of energy loss can lie far higher. Over 8 eV ε₁ often grazes zero, so the plasmon can be many eV wide, and another zero could have counted. Its energy hasn't been tested against measurement."], "values": {"unscreened_plasma_energy_of_free_electrons_eV": 4.92, "least_unscreened_plasma_energy_over_polarisations_eV": 4.52, "polarisation_of_plasmon_and_onset": "across c", "lowest_plasmon_eV": 13.64, "interband_onset_eV": null, "reflectance_percent": {"450 nm": 54, "550 nm": 46, "633 nm": 44, "650 nm": 44}, "permittivity_at_633_nm": {"ε1": 3.6, "ε2": 15}, "dip_in_reflectance": {"wavelength_nm": 700, "reflectance_percent": 43}, "interband_ε2": {"0.5 eV": 15, "0.75 eV": 18, "1 eV": 15, "1.25 eV": 15, "1.5 eV": 18, "2 eV": 15, "3 eV": 17, "5 eV": 6.4}, "colour_CIELAB": {"L*": 74, "a*": 1, "b*": -7, "C*": 7}, "sunlight_absorbed_by_an_opaque_piece_percent": 47, "daylight_through_a_10_nm_film_percent": 29, "width_of_hyperbolic_range_eV": 0.0, "absorption_of_a_small_sphere_in_water_um2_per_um3": {"400 to 700 nm": 12, "700 to 1350 nm": 8.8}, "mean_interband_ε2_from_800_to_2500_nm": 16}, "structure": {"cell": {"a": 4.386, "c": 10.762}, "sites": [["Sr", "2a", 0, 0, 0], ["Au", "2c", 0, 0.5, 0.25], ["Zn", "2d", 0, 0.5, 0.75], ["Ge", "4e", 0, 0, 0.3833]], "relaxed_in": "r²SCAN", "starting_structure": "a calculated one from the Alexandria database"}, "ground_state": {"method": "r²SCAN", "program": "dft", "energy_above_hull_meV_per_atom": 13, "magnetic_order": "none"}, "notes_on_the_results": {"notes": ["The free electrons' plasma energy is 4.92 eV (5.1 across c and 4.5 along c). The plasmon is given for light polarised across c, where the crystal conducts best. That polarisation's ε₁ first rises through zero at 1.39 eV, but with an ε₂ of 9.0 that is too damped to count as a plasmon. The lowest zero that is sharp, or has little loss, is the plasmon at 13.64 eV.", "Up to 8 eV, the mean ε₂ of the transitions between bands has local peaks of 19 at 0.7 eV, 18 at 1.6 eV and 22 at 2.8 eV. For light polarised across c, the ε₂ of the transitions between bands is already over 1 at 0.3 eV, the lowest energy that is looked at, so no onset is given. A clear window, in which it stays under 1 just above the plasmon, is looked for only where the plasmon lies under 5 eV.", "At 633 nm, by axis, ε is 8.4 + 9.0i across c and −6.0 + 27i along c. Depending on the polarisation, it reflects 35% across c and 63% along c, a contrast of 28 points.", "Between 0.5 and 5 eV, a small sphere of it in water absorbs with its most prominent peak at 1.32 eV, where its cross-section for each volume is 11 μm² per μm³ and ε is −1.7 + 9.1i for the polarisation that absorbs most. By 5 eV that cross-section has risen further, to 85. The sphere's plasmon needs ε₁ near −3.5 and a small ε₂.", "From 1.66 eV to 2.94 eV, ε₁ is negative for one polarisation and positive for another, and that is the widest of several such stretches. But to count as hyperbolic it has to be larger in size than ε₂ in both, and no such range is 0.05 eV wide. Within that stretch it comes nearest at 2.75 eV, where ε is 9.8 + 24i across c and −5.8 + 15i along c."]}, "run_times": {"this_property": ["r²SCAN single point with independent-particle optics (5 atoms, 576 k-points, 36 empty bands, k·p interpolation between the k-points): 3.0 min on 4 vCPUs (AMD EPYC)."]}}